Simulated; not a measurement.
{"formula": "Ag2BiO3", "space_group": "Pnn2", "property": "doping limits", "method": {"name": "r²SCAN supercells of the charged native defects, at one k-point, corrected for their size, and set against HSE06's band edges", "program": "VASP 6.6.1, with our DFT code for the band edges and the permittivity, and pydefect 0.10.1 for the correction", "known_error": "Where two crystals' limits differed by 0.75 eV or more, the one with the lower value had reached the higher measured carrier density in 26 of 26 p-type pairs, mostly against three oxides, and 36 of 47 n-type ones, and in wide gaps the limits can be too hopeful by 0.7 eV or more."}, "notes": ["The limits are from vacancies of Ag, Bi and O; interstitial Ag, Bi and O; the antisites Ag on Bi, Ag on O, Bi on Ag, Bi on O, O on Ag and O on Bi. Net charges are in brackets, with any spin. The elements' usual charges are no guide here, so each is taken with its electrons paired at growing charges of both signs, up to one that is too great for it, and beyond 4 only as far as its ions' full charges lead. Unpaired electrons are tried where one of those states has a level for them. A listed state needn't be the defect's stable one anywhere in the gap, and at a high charge may include carriers that the host traps beside it. A defect that rebuilds its bonds in a way that wasn't calculated may cost less, which would make a limit too hopeful. The supercell has 96 atoms, and its images lie 12.1 Å apart. There, at one mean-value k-point, away from Γ, VASP relaxed 248 defect structures with PBEsol, and then, with r²SCAN, each defect's best at each charge that it held. A relaxation stops, often at its first step in the second functional, once it is predicted to gain under 4 meV more in the first or 8 meV in the second, and that gain is counted. One that runs out of steps may have up to 50 meV left. The size correction (after Kumagai and Oba) uses a static permittivity of 20 to 23 by axis.", "A limit is the Fermi level at which the first of these native defects costs nothing, and says nothing of whether a dopant dissolves or is shallow.", "The remaining notes are on the crystal's structure and ground state.", "r²SCAN puts Cu's and Ag's filled d levels too high, so such a compound's gap is typically 0.8 to 1.5 eV too narrow, and can close."], "values": {"host_band_gap_eV": 1.58, "p_type_limit_above_valence_band_eV": null, "n_type_limit_below_conduction_band_eV": null, "growth_for_these_limits": "the one that needs the least gas"}, "structure": {"cell": {"a": 6.041, "b": 6.302, "c": 9.595}, "sites": [["Ag", "4c", 0.0278, 0.2532, 0], ["Ag", "4c", 0.2467, 0.0011, 0.2569], ["Bi", "2a", 0, 0, 0.6459], ["Bi", "2b", 0, 0.5, 0.3554], ["O", "4c", 0.1085, 0.7139, 0.5075], ["O", "4c", 0.1738, 0.6844, 0.1968], ["O", "4c", 0.1969, 0.8214, 0.8186]], "relaxed_in": "r²SCAN", "starting_structure": "a measured one from the Crystallography Open Database"}, "ground_state": {"method": "r²SCAN", "program": "our DFT code", "energy_above_hull_meV_per_atom": 0, "magnetic_order": "none"}, "notes_on_the_results": {"notes": ["Aligned by the mean electrostatic potential, HSE06's valence-band top lies 0.46 eV below r²SCAN's, and its conduction-band bottom 0.18 eV above r²SCAN's, whose gap is 0.94 eV with the supercell's settings. These values leave out spin–orbit coupling, which narrows the ground state's gap by 0.04 eV. The chemical potentials are bounded by the crystal's competing phases, calculated in our DFT code with r²SCAN at 0 K, and by O₂ at 1000 K and 1 bar, with free energies from CODATA and the NIST-JANAF tables. Any lower form of its own formula is ignored.", "p-type limit: not settled, since the whole cell rearranged around interstitial O (4+), one form of Bi on O (3+) and Bi on O (5+), which might pin first. The structures that did settle put it at 0.05 eV or more, counted from the valence-band top into the gap. With the Fermi level at that value, the O vacancy (2+) costs nothing. This is with chemical potentials, counted from the elements at 0 K, of −0.15 eV for Ag, −2.93 eV for Bi and −0.21 eV for O, in equilibrium with solid Bi₄O₇ from the Materials Project and solid Ag₂₅Bi₃O₁₈ from the Materials Project. By these energies the crystal can't form from O₂ at 1000 K and 1 bar (−1.10 eV for O), so the growth that needs the least of that gas is taken, whether or not it is the best. For p-type doping it is usually the worst.", "In that growth, with the Fermi level at the valence-band top, the formation energies, in the order in which the donors would pin it, are −0.09 eV for the O vacancy (2+), 0.11 eV for interstitial Ag (+), 0.25 eV for Bi on Ag (2+), 0.61 eV for interstitial Bi (3+), 0.62 eV for interstitial O (2+), 0.40 eV for the O vacancy (+, spin 1/2), 1.58 eV for Ag on O (3+), 1.34 eV for Ag on O (2+, spin 1/2), 2.46 eV for Bi on O (3+), 1.77 eV for interstitial Bi (2+, spin 1/2), 0.94 eV for interstitial O (+, spin 1/2), 0.96 eV for Bi on Ag (+, spin 1/2), 0.98 eV for Ag on O (+), 1.41 eV for Ag on Bi (+, spin 1/2), 1.52 eV for O on Ag (+), 3.10 eV for Bi on O (2+, spin 1/2), 1.66 eV for interstitial Bi (+) and 3.38 eV for Bi on O (+). Where a defect costs more at a greater charge, by these energies it never takes that charge with the Fermi level in the gap. For O on Bi (+) and O on Bi (3+) there is only a rough estimate from PBEsol, by which each would pin the Fermi level later. Around the O vacancy (2+), one O atom nearby moves 1.3 Å, to lie between two empty sites, and then has 1 Bi at 2.12 Å and 2 Ag at 2.14 to 2.18 Å.", "n-type limit: not settled, since the whole cell rearranged around Bi on Ag (4−), which might pin first. The structures that did settle put it at 0.45 eV or more, counted from the conduction-band bottom into the gap. With the Fermi level at that value, Ag on Bi (4−) costs nothing. This is in the same growth.", "In that growth, with the Fermi level at the conduction-band bottom, the formation energies, in the order in which the acceptors would pin it, are −1.81 eV for Ag on Bi (4−), −1.15 eV for the Ag vacancy (3−), −0.74 eV for Ag on Bi (2−), −1.18 eV for interstitial O (4−), −0.83 eV for interstitial O (3−, spin 1/2), −0.90 eV for the O vacancy (4−), −0.18 eV for the Ag vacancy (−), −0.34 eV for interstitial O (2−), −0.82 eV for the Bi vacancy (5−), −0.27 eV for the O vacancy (2−), −0.40 eV for O on Ag (3−), 0.02 eV for the Bi vacancy (3−), 0.36 eV for O on Bi (7−), 0.18 eV for Bi on Ag (2−), 0.88 eV for O on Bi (5−), 0.37 eV for O on Ag (2−, spin 1/2), 0.76 eV for O on Bi (4−, spin 1/2), 0.75 eV for Ag on O (3−), 0.32 eV for interstitial O (−, spin 1/2), 1.38 eV for O on Bi (3−), 0.75 eV for O on Ag (−, spin 1), 1.79 eV for O on Bi (2−, spin 1/2), 1.43 eV for Ag on O (−), 2.31 eV for interstitial Bi (−), 2.39 eV for O on Bi (−) and 3.32 eV for Bi on O (−). Where a defect costs more at a greater charge, by these energies it never takes that charge with the Fermi level in the gap. For a lower form of Bi on O (−), Bi on O (3−) and a lower form of O on Bi (5−) there is only a rough estimate from PBEsol, by which each would pin the Fermi level later. Ag on Bi (4−) has 4 O at 2.16 to 2.51 Å, where Bi had 6 O at 2.33 Å (of which 2 O are now 4.10 Å away), and lies 0.9 Å off the site, and 2 O atoms have moved 1.1 to 1.2 Å away from the defect's site.", "The Ag vacancy (+), the Bi vacancy (+), the O vacancy (4+), the O vacancy (3+), interstitial Ag (3+), interstitial Ag (2+), interstitial Bi (5+), interstitial Bi (4+), Ag on Bi (2+), Ag on Bi (4+), Ag on Bi (3+), Bi on Ag (4+), Bi on Ag (3+), Bi on O (7+), Bi on O (6+), O on Ag (3+), O on Ag (2+) and the Bi vacancy (−) are left out, since each doesn't hold that charge here, and takes electrons from the valence band or from distant atoms. Interstitial Ag (−), interstitial Bi (3−) and O on Bi (6−) are left out, since each doesn't hold that charge here, and gives electrons to the conduction band or to distant atoms. Whether a defect holds a charge was tested only in PBEsol or r²SCAN, so a state that is left out might be held with the Fermi level between r²SCAN's band edge and HSE06's. A hole or an electron in a wide orbital that is made of a band's own states is taken to move with that band's edge from r²SCAN to HSE06. The formation energies above include that change, which is 0.46 eV for interstitial Bi (2+, spin 1/2), 0.46 eV for Ag on Bi (+, spin 1/2), 0.93 eV for Ag on O (3+) and 0.46 eV for Ag on O (2+, spin 1/2)."]}, "run_times": {"this_property": ["Our DFT code, r²SCAN single point (24 atoms, 24 k-points): 17 s on 4 vCPUs (AMD EPYC).", "Our DFT code, HSE06 single point with band energies (24 atoms, 54 k-points, bands at 4 k-points): 5.7 min on 16 vCPUs (AMD EPYC).", "Our DFT code, r²SCAN single point with band energies (24 atoms, 75 k-points, bands at 4 k-points): 41 s on 4 vCPUs (AMD EPYC).", "Our DFT code, r²SCAN DFPT Γ-point phonons, permittivity and Born charges with their ground state (24 atoms, 72 k-points, further k-points of its own for the field's response): 3.7 min on 16 vCPUs (AMD EPYC).", "pydefect, finite-size charge corrections, 297 runs: 1 to 4 s each on 4 vCPUs, summing to 13 min.", "Its runs, timed or not, include those on the perfect crystal, and any on an element, but not those behind its hull of competing phases."]}}